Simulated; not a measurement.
{"formula": "Sc4IrGa3", "space_group": "Pmm2", "property": "Bader charges", "method": {"name": "r²SCAN, with Bader's analysis of the density", "program": "our DFT code", "known_error": "In our tests on over 100 crystals, our DFT code's and VASP's mean charges of an element differed by 0.01 e in the median, and by about 0.3 e at most, in perchlorates, where our DFT code's match a calculation with all the electrons."}, "notes": ["Sites are numbered by element in the order of the structure's list, and are given only where an element's atoms differ by 0.05 e or more.", "A Bader charge is not an oxidation state: in a salt it's usually smaller, and in an alloy it also counts how the atoms share the space.", "Our own script averages the atoms' charges, and gives any maximum of the density on a bond between two like atoms of a non-metal or metalloid to those atoms.", "Electrons between the atoms, as in an electride, count as an atom's unless the density has a maximum there.", "The values leave out spin–orbit coupling."], "caution": "The crystal's structure or ground state is in some doubt; see the notes after the results.", "structure": {"cell": {"a": 3.465, "b": 4.217, "c": 10.429}, "sites": [["Sc", "1a", 0, 0, 0], ["Sc", "1b", 0, 0.5, 0.3177], ["Sc", "1c", 0.5, 0, 0.5317], ["Sc", "1d", 0.5, 0.5, 0.8057], ["Ir", "1a", 0, 0, 0.7431], ["Ga", "1b", 0, 0.5, 0.5843], ["Ga", "1c", 0.5, 0, 0.2406], ["Ga", "1d", 0.5, 0.5, 0.0892]], "relaxed_in": "r²SCAN", "starting_structure": "a calculated one from the Alexandria database"}, "values": {"mean_charges_e": {"Sc": 1.5, "Ir": -2.18, "Ga": -1.27}, "charges_of_unlike_sites_e": {"Sc1": 1.47, "Sc2": 1.44, "Sc3": 1.51, "Sc4": 1.58, "Ga1": -1.2, "Ga2": -1.3, "Ga3": -1.31}, "mean_basin_volumes_Å3": {"Sc": 12.0, "Ir": 28.9, "Ga": 25.1}}, "ground_state": {"method": "r²SCAN", "program": "our DFT code", "energy_above_hull_meV_per_atom": 38, "magnetic_order": "none"}, "notes_on_the_results": {"notes": ["The remaining notes are on the crystal's structure and ground state.", "Another structure of this formula, one from Alexandria in space group P4/mmm, lies 8 meV per atom below the crystal."]}, "run_times": {"this_property": ["Our DFT code, r²SCAN single point with Bader charges (8 atoms, 560 k-points): 42 s on 4 vCPUs (AMD EPYC)."]}}